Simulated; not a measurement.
{"formula": "Ba2Pt6InGa", "space_group": "R-3m", "property": "orbital make-up of the electronic states", "method": {"name": "r²SCAN, with Löwdin's projections of the states", "program": "our DFT code", "known_error": "In our tests on 61 crystals, our DFT code and VASP agreed within 0.05 eV on a centre and 1 point on a share nine times in ten, but another choice of orbitals often changes a share by 10 to 60% of itself, and typically moves a centre by 0.1 eV, or by 0.3 for an early metal's d and 0.7 for a metal's p."}, "notes": ["Our DFT code projects the states on free atoms' orbitals, made orthogonal by Löwdin's method, and our own script averages over energy, so counts and shares are approximate.", "A shell's centre is the mean energy of the middle 80% of its filled states, over all its element's atoms, and its marks are the means around their 10% and 90% points. Its count includes its share of the bonds, so a formally empty shell has one too.", "Energies are from the Fermi level, and states are counted down to −12 eV, or −17 for Ba 5p, In 5s, In 5p, Ga 4s and Ga 4p. A shell may have gaps between its marks, so its centre is a mean and needn't be a level. Weight in a distant band can pull a mark far out, and the centre too.", "Densities of states are of both spins, and are converged to about 5%, except beside narrow peaks and in dips. Those at the Fermi level are averaged over about 0.1 eV, so beside a steep edge they take in its tail.", "The rest of the states lies in shells that aren't named, such as most elements' outer s, or in no orbital, as between the atoms. Most metals' empty p shells aren't projected on, so their neighbours' counts and shares take in part of that weight.", "The empty d shell of Ba is projected on for the shares, and not for the counts.", "The d shell of Ba is wide enough to take in part of the neighbours' states, so its weight at the Fermi level can be too high.", "These states are calculated without spin–orbit coupling, which would split Ba 5p, In 5p and Pt 5d."], "values": {"filled_shells": {"Ba 5p": {"electrons_per_atom": 6.0, "centre_eV": -13.81, "lower_mark_eV": -14.0, "upper_mark_eV": -13.5}, "Pt 5d": {"electrons_per_atom": 9.1, "centre_eV": -2.95, "lower_mark_eV": -4.9, "upper_mark_eV": -1.2}, "In 5s": {"electrons_per_atom": 1.3, "centre_eV": -6.39, "lower_mark_eV": -7.9, "upper_mark_eV": -2.5}, "In 5p": {"electrons_per_atom": 2.4, "centre_eV": -3.14, "lower_mark_eV": -6.5, "upper_mark_eV": -0.7}, "Ga 4s": {"electrons_per_atom": 1.2, "centre_eV": -7.42, "lower_mark_eV": -9.0, "upper_mark_eV": -3.1}, "Ga 4p": {"electrons_per_atom": 2.4, "centre_eV": -3.65, "lower_mark_eV": -6.5, "upper_mark_eV": -0.9}}, "states_at_the_fermi_level_per_eV_per_atom": 0.2, "mean_states_per_eV_per_atom_in_ranges_from_the_fermi_level": {"−1.5 to 0 eV": 0.78, "−0.3 to 0 eV": 0.26, "0 to 0.3 eV": 0.2, "0 to 1.5 eV": 0.42}, "shares_at_the_fermi_level_percent": {"Pt 5d": 47, "Ba 5d": 13, "Ga 4p": 10, "In 5p": 6, "In 5s": 1, "the rest": 22}, "states_at_the_fermi_level_per_eV_per_atom_of_its_element": {"Ba 5d": 0.13, "Pt 5d": 0.16, "In 5s": 0.015, "In 5p": 0.13, "Ga 4s": 0.01, "Ga 4p": 0.21}}, "structure": {"cell": {"a": 6.827, "c": 17.171}, "sites": [["Ba", "6c", 0, 0, 0.2921], ["Pt", "18h", 0.1325, 0.8675, 0.1265], ["In", "3a", 0, 0, 0], ["Ga", "3b", 0, 0, 0.5]], "relaxed_in": "r²SCAN", "starting_structure": "a calculated one from the Alexandria database"}, "ground_state": {"method": "r²SCAN", "program": "our DFT code", "energy_above_hull_meV_per_atom": 73, "magnetic_order": "none"}, "notes_on_the_results": {"notes": ["Within 1.5 eV of the Fermi level the density of states, per eV and atom and averaged over about 0.1 eV, is highest (1.95) at −1.40 eV. It stays above half of that from −2.78 to −0.93 eV, which reaches beyond those 1.5 eV. Within 1.5 eV of the Fermi level it is lowest (0.17) at +0.05 eV.", "The remaining notes are on the crystal's structure and ground state.", "The crystal's relaxation began in space group C2/m with 10 atoms in the primitive cell, and ended within 0.03 Å of the higher symmetry of space group R-3m."]}, "run_times": {"this_property": ["Our DFT code, r²SCAN single point with density of states, 2 runs (10 atoms, 7×7×7 k-mesh, 12×12×12 k-mesh for the density of states): 46 to 94 s each on 16 vCPUs.", "Of these, the runs added for the analysis of the shells (methods run: r²SCAN) used 25 vCPU-minutes.", "Of these, the runs added for the analysis of the Fermi level (methods run: r²SCAN) used 12 vCPU-minutes.", "A calculation may also rest on runs that weren't added for it."]}}